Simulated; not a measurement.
{"material": "A free film of polar orthorhombic (Pca2₁) ZrO2 with (001) faces, 5 layers of cations thick, at its crystal's own lattice, bare", "series": ["A free film of polar orthorhombic (Pca2₁) ZrO2 with (001) faces, at its crystal's own lattice, bare. What changes is the thickness.", "A free film of a compound in the phase polar orthorhombic (Pca2₁) with (001) faces, 5 layers of cations thick, at its crystal's own lattice, bare. What changes is the compound.", "A free film of ZrO2 with faces that come from the fluorite cube's {100}, 5 layers of cations thick, at its crystal's own lattice, bare. What changes is the phase and its face."], "method": "Plane-wave PAW DFT in VASP 6.6.1, with static nuclei and a 600 eV cutoff, on a neutral periodic film of Zr10O20 with 14 Å of vacuum and a dipole correction. It was cut from the crystal's r²SCAN+rVV10 structure (indexed on a cell of 5.273, 5.062 and 5.085 Å at 90.0°, 90.0° and 90.0°), with a face of 5.062 × 5.273 Å at 90.0°. Energies are on a 2×2 k-mesh that is shifted off Γ. Levels are on a 2×2 one with Γ, which can miss a band's edge, and so are HSE06's energies, as differences from r²SCAN+rVV10's. One-shot HSE06 is HSE06's energy and levels on r²SCAN+rVV10's orbitals, without self-consistency. There is no vibrational energy, substrate or electrode. The learned potential PET-MAD, with an electrostatic term of ours, relaxed 329 arrangements of a face on 1 cut between the layers of cations, with the inside held, and then 44 whole films. It also relaxed 2 starts made from the forms that like films take at another thickness or strain, in a smaller cell or in a like compound. This film comes from such a start. With steps from PET-MAD, r²SCAN+rVV10 relaxed 8 structures, and this is the lowest. The others ended +0.92, +1.11, +1.12, +1.13, +1.47, +1.47 and +1.47 eV from it. One that only DFT keeps may have little or no barrier against leaving its phase. No larger cell was searched, and no other phase unless this film or a like one fell into it. Every atom was free, with no symmetry. The other functionals' values are single points on that structure and on its crystal's. By our own marks, a film keeps its phase if at most a twentieth of its middle layers' bonds break, as few are new, and as vectors they lie within 0.35 Å of the crystal's on average. A bond that moves by over 1.2 Å counts as broken.", "known_errors": ["r²SCAN+rVV10's bare surface energies, as means over Wulff shapes, against 17 measured on oxides, nearly all by calorimetry on powders: 28% off on average (our mark is 25%), and 7 are too large in size; the changes between them are 79% off (mark 50%), and 37 of 49 go the right way. This missed our marks. The measurements disagree too: monoclinic ZrO2 has 3.45 J/m² by its heat of solution (Radha et al., 2009), and 1.93 by that of adsorbing water (Drazin and Castro, 2015).", "r²SCAN+rVV10's shifts of the outer atoms, against 18 from diffraction on TiO2, Al2O3, MgO and ZnO: 64% off on average (our mark is 40%), and 12 are too large in size; 16 of 18 have the right sign. This missed our marks.", "The crystals' ionisation energies in HSE06, one-shot or self-consistent, against 9 from photoemission on oxides and GaN: 7% off on average (our mark is 10%), and 3 are too large in size; the changes between them are 71% off (mark 50%), and 24 of 27 go the right way. This missed our marks.", "A search with twice the effort, from another seed, found a lower form, by over 0.02 J/m², in 0 of 40 bare films that keep their phase. The largest gain was 0.00 J/m², or 0% of their mean surface energy.", "The records give the forms so found, but a film with no such start may have missed as much.", "In PBEsol, Quantum ESPRESSO's energies for each area differ from VASP's by 1.1% on average, in 82 of our bare films.", "On average over the 319 of our bare ZrO2 films that had both, one-shot HSE06 differs from self-consistent HSE06 by 0.2% in the energy for each area, +0.05 eV (+0.6%) in the ionisation energy and +0.12 eV (+2.4%) in the gap."], "doubts": ["Some of these results are doubtful; see the notes after them."], "thickness_at_the_crystal's_density_nm": 1.27, "r²SCAN+rVV10_phase": "Of the 28 bonds that its middle has as cut, it has broken 5, and it has made 3 new. As vectors they lie 0.74 Å from the crystal's. The coordination there is 6.1. So it has left its phase, as it was cut. Of the compound's crystals that we calculated, each turned and strained to fit, the nearest to its middle is tetragonal (P4₂/nmc), with the atoms a root-mean-square 0.24 Å off, and the next is non-polar orthorhombic (Pbcn), at 0.25 Å. That is no close fit.", "energies": {"about": "The film's energy over that of its crystal, for the area of its two faces, so it's their mean.", "excess_energy_J_per_m2": {"r²SCAN+rVV10": 1.812, "r²SCAN": 1.521, "PBEsol": 1.489, "LDA": 1.833, "one-shot HSE06": 1.378, "HSE06": 1.378, "spread_as_percent_of_the_main_value": 25}, "the_compound's_usual_phase": "monoclinic (P2₁/c)", "the_film's_energy_over_that_phase's_crystal_meV_per_cation": {"r²SCAN+rVV10": 638.4, "r²SCAN": 556.9, "PBEsol": 548.5, "LDA": 651.0, "one-shot HSE06": 521.4, "HSE06": 521.9}, "its_own_crystal's_part_of_that_meV_per_cation": {"r²SCAN+rVV10": 34.8, "r²SCAN": 50.0, "PBEsol": 52.3, "LDA": 40.1, "one-shot HSE06": 62.4, "HSE06": 62.7}}, "r²SCAN+rVV10_stress": {"about": "The film's stress beyond its crystal's, as the mean of its two faces. It's positive where a face would shrink, and x is along the cell's first axis.", "excess_stress_N_per_m": {"xx": 0.79, "yy": 5.48, "xy": -0.6}}, "r²SCAN+rVV10_polarisation": {"the_crystal's_bound_charge_by_formal_charges": "0.91 e on each face of the cell (55 μC/cm²), positive on the bottom"}, "levels_eV": {"the_top's_vacuum_over_the_bottom's": {"r²SCAN+rVV10": 0.04, "r²SCAN": 0.04, "PBEsol": 0.03, "LDA": 0.04, "HSE06": 0.04}, "about_the_edges": "Against the vacuum beside each face. The film's own edges are its last filled and first empty levels, wherever in the film they lie.", "the_film's_own_edges": {"r²SCAN+rVV10": {"top": {"ionisation_energy": 7.41, "electron_affinity": 3.45}, "bottom": {"ionisation_energy": 7.38, "electron_affinity": 3.42}, "gap": 3.96}, "one-shot HSE06": {"top": {"ionisation_energy": 8.18, "electron_affinity": 3.01}, "bottom": {"ionisation_energy": 8.15, "electron_affinity": 2.98}, "gap": 5.17}, "HSE06": {"top": {"ionisation_energy": 8.13, "electron_affinity": 3.08}, "bottom": {"ionisation_energy": 8.09, "electron_affinity": 3.05}, "gap": 5.05}}}, "r²SCAN+rVV10_structure": {"about": "Coordinations are Hoppe's effective ones, with their weighted bond lengths. An anion's charge is Bader's, with its hydrogens'. A face's anions are those down to 1.2 Å under its outer layer of cations.", "space_group_within_0.05_A": "P1", "its_cut_leaves_two_like_faces": false, "the_crystal": {"coordination": 6.8, "bond_A": 2.148, "bader_charge_e": 2.68, "anions": ["4 O on 3 cations at 2.12 Å, -1.33 e", "4 O on 4 cations at 2.19 Å, -1.35 e"]}, "layers_of_cations_from_the_top": {"coordination": [4.7, 5.7, 6.1, 5.9, 4.7], "bond_A": [2.05, 2.102, 2.125, 2.117, 2.06], "bader_charge_e": [2.6, 2.66, 2.67, 2.67, 2.6]}, "spacings_between_them_A": [2.728, 2.644, 2.67, 2.673], "their_changes_from_the_crystal's_percent": [7.3, 4.0, 5.0, 5.1], "each_face's_anions_and_any_foreign_ones_inside": {"top": ["2 O on 2 cations at 2.03 Å, -1.27 e", "2 O on 3 cations at 2.11 Å, -1.33 e"], "bottom": ["2 O on 2 cations at 2.04 Å, -1.27 e", "1 O on 3 cations at 2.08 Å, -1.31 e", "1 O on 4 cations at 2.26 Å, -1.36 e"]}, "cell_A": [[5.062, 0.0, 0.0], [0.0, 5.273, 0.0], [0.0, 0.0, 26.6]], "fractional_positions": {"O": "0.9076 0.7382 0.7367; 0.4125 0.2431 0.7345; 0.9342 0.2641 0.6704; 0.4308 0.7700 0.6696; 0.9635 0.8147 0.6362; 0.4755 0.3168 0.6315; 0.0014 0.3592 0.5696; 0.5308 0.8021 0.5612; 0.0324 0.8382 0.5395; 0.5484 0.2745 0.5312; 0.0518 0.3038 0.4713; 0.5213 0.7239 0.4605; 0.0204 0.7719 0.4399; 0.4909 0.1910 0.4288; 0.9882 0.2262 0.3711; 0.5154 0.6554 0.3619; 0.0209 0.6891 0.3368; 0.5486 0.1221 0.3276; 0.0549 0.1533 0.2694; 0.5490 0.6255 0.2633", "Zr": "0.1458 0.9839 0.7035; 0.6530 0.4852 0.7013; 0.2522 0.6099 0.6018; 0.7554 0.0958 0.5979; 0.8085 0.5563 0.5058; 0.3131 0.0205 0.4952; 0.2313 0.4772 0.4055; 0.7344 0.9385 0.3947; 0.8034 0.3909 0.3029; 0.3076 0.8717 0.2964"}}, "notes_on_the_results": {"doubts": ["This film has left the phase that it was cut from, so its values are those of the lowest form that was found, and its energy for each area isn't that phase's surface energy. "]}, "run_times": ["a crystal's r²SCAN+rVV10 relaxation in VASP, with steps from PET-MAD, 10 runs (12 to 24 atoms): 274 to 1,537 s each on 16 vCPUs (AMD EPYC, Intel Xeon).", "a search of the faces with the learned potential PET-MAD, 2 runs (30 atoms): 279 to 563 s each on 16 vCPUs (AMD EPYC, Intel Xeon).", "a film's r²SCAN+rVV10 relaxation in VASP, with steps from PET-MAD, 12 runs (30 atoms): 321 to 2,483 s each on 16 vCPUs (AMD EPYC, Intel Xeon).", "relaxations with the learned potential PET-MAD (30 atoms): 60 s on 8 vCPUs (AMD EPYC).", "a film's single points in VASP, in r²SCAN+rVV10, r²SCAN, PBEsol and the LDA, with Bader's charges by critic2 (30 atoms): 376 s on 16 vCPUs (AMD EPYC).", "a film's one-shot HSE06 single point in VASP, after one in r²SCAN+rVV10 (30 atoms): 255 s on 16 vCPUs (AMD EPYC).", "a film's HSE06 single point in VASP, after one in r²SCAN+rVV10 (30 atoms): 1,873 s on 16 vCPUs (AMD EPYC).", "a crystal's single points in VASP, in r²SCAN+rVV10, r²SCAN, PBEsol and the LDA, with Bader's charges by critic2 (12 atoms): 222 s on 8 vCPUs (AMD EPYC).", "a crystal's one-shot HSE06 single point in VASP, after one in r²SCAN+rVV10, 3 runs (12 atoms): 152 to 197 s each on 8 vCPUs (AMD EPYC).", "a crystal's HSE06 single point in VASP, after one in r²SCAN+rVV10 (12 atoms): 718 s on 16 vCPUs (AMD EPYC).", "a crystal's single points in VASP, in r²SCAN+rVV10, r²SCAN, PBEsol and the LDA, with Bader's charges by critic2, 2 runs (12 atoms): 179 to 240 s each on 16 vCPUs (AMD EPYC).", "a crystal's HSE06 single point in VASP, after one in r²SCAN+rVV10, 2 runs (12 atoms): 1,148 to 1,197 s each on 32 vCPUs (AMD EPYC).", "a crystal's r²SCAN+rVV10 relaxation in VASP, with steps from PET-MAD, 2 runs (12 atoms): 330 to 446 s each on 8 vCPUs (Intel Xeon)."]}